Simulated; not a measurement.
{"molecule": "MgH(NiPr2)", "what": "The cross section and rate for the ionisation of (diisopropylamido)hydridomagnesium by electrons, with its polarisability, in the gas", "formula": "C6H15MgN", "ligands": {"NiPr2": "diisopropylamido"}, "about": "Each species is calculated as one molecule in vacuum, in its lowest form found. Molecules are chosen to fill series, and some have never been made.", "series": ["The ions of MH(NiPr2), in the gas", "The ions of MgHX, in the gas"], "method": {"structure": "The lowest form found of the neutral, a singlet, from starts that the learned potential OrbMol-v2 proposed. It was relaxed in ωB97X-D3(BJ), in PySCF.", "cross_section": "The binary-encounter-Bethe (BEB) model of Kim and Rudd (Phys. Rev. A 50, 3954), a formula with no fitted constant, on the binding and kinetic energies of Hartree–Fock orbitals from PySCF 2.15.1. Those are in def2-TZVP. The level with the largest share (99%) of the orbital that ωB97X-D3(BJ)'s ion lacks is moved to ωB97M-V's vertical ionisation energy, as is any that lies above that, and the others keep Hartree–Fock's energies, which are often too deep. The rates depend strongly on those levels, so they're rougher than the peak. It's the total over all the ions that a collision gives, but leaves out excitation followed by autoionisation. Orbitals of like energies are listed together. Atoms beyond Ne have that basis uncontracted, and SBKJC core potentials, after Huo and Kim (Chem. Phys. Lett. 319, 576). Ionisation from those cores is left out.", "on_G₀W₀'s_levels": "The same sum, on ωB97X-D3(BJ)'s orbitals in that basis, with their binding energies from PySCF's G₀W₀ (density-fitted, by analytic continuation), and with no level moved. Each estimates a band of the photoelectron spectrum, without spin–orbit coupling, though beyond about 20 eV a real band often breaks up into satellites. Levels that DFT puts deeper than 40 eV only keep DFT's energies, and are marked so. A level's make-up is Löwdin's, in the free atoms' orbitals.", "dipole_and_polarisability": "ωB97M-V without its VV10 term, in PySCF, with all electrons in x2c-TZVPPall and diffuse functions. The polarisability is the electronic part alone, from the dipole in small static fields."}, "checks_against_measurements": ["On 13 measured peak cross sections of main-group molecules (etchants, CO2 and halides of Si, Ga, Ge and Sn), BEB on Hartree–Fock's levels is off by a mean of 1.54 Å² (20.6%), and it misses the limits that were set beforehand (20% in values, 50% in their differences, and 85% of those with the right sign). Its mean signed error is -9.8%, and its largest is 3.71 Å². Its differences between related molecules are 38% off, and 10 of the 11 that are clearly not zero have the right sign. On those 13, BEB on G₀W₀'s levels is off by 22.7%, and misses the limits too. On 7 more (alcohols, oxides of nitrogen and C2H2), which are too few to judge, the two are off by 12.5% and 20.6%, or 16.1% and 19.5% with a rough value for SiMe4.", "The rates, and the cross sections away from the peak, aren't checked.", "On 240 measured photoelectron bands up to 20 eV, of 50 small closed-shell molecules with no metal (matched in order), G₀W₀ is off by a mean of 0.24 eV (1.6%) and at most 1.0 eV, which passes the limit of 3% that was set beforehand. On 58 measured first bands of closed shells, many with heavy atoms, G₀W₀ is off by a mean of 0.15 eV (1.3%) and at most 0.5 eV, which passes the limit of 3% that was set beforehand. Radicals' aren't checked.", "On 16 measured polarisabilities (of hydrides, halides, three metallocenes and OsO4), ωB97M-V is off by a mean of 0.31 Å³ (3.6%), which passes the limit of 6% that was set beforehand, as do its trends. It had no case like this one, so this counts as unchecked."], "vertical_ionisation_energy_eV": {"ωB97M-V": 7.28, "PBE0-D3(BJ)": 7.12, "r²SCAN-D4": 7.1, "B2GP-PLYP-D3(BJ)": 7.28, "CCSD(T)": 7.38}, "Hartree–Fock_orbitals_[binding_eV,kinetic_eV,electrons]": [[8.5, 40.4, 2, "moved to the ionisation energy"], [10.3, 18.4, 2], [11.5, 31.1, 2], [12.5, 39.3, 2], [12.7, 32.1, 2], [13.4, 30.7, 4], [13.6, 33.4, 2], [14.7, 27.4, 6], [15.2, 27.6, 2], [15.9, 28.3, 2], [16.5, 27.2, 2], [16.8, 26.0, 2], [17.8, 26.1, 2], [20.0, 34.5, 2], [21.7, 36.1, 2], [25.3, 34.7, 4], [26.2, 40.8, 2], [28.7, 35.7, 2], [31.8, 42.7, 2], [305.4, 435.9, 12], [421.4, 601.9, 2]], "BEB_cross_section_Å²": {"8 eV": 0.171, "10 eV": 0.66, "12 eV": 1.42, "15 eV": 3.38, "20 eV": 8.09, "30 eV": 14.9, "50 eV": 20.4, "70 eV": 21.4, "100 eV": 20.7, "200 eV": 16.2, "500 eV": 9.38, "1000 eV": 5.66}, "its_peak": {"eV": 72, "Å²": 21.4}, "BEB_rate_coefficient_for_Maxwellian_electrons_m³_per_s": {"kT = 2 eV": {"value": 9.1e-16, "with_the_methods'_highest_and_lowest_ionisation_energies": [8.7e-16, 1e-15]}, "kT = 3 eV": {"value": 5.6e-15, "with_the_methods'_highest_and_lowest_ionisation_energies": [5.4e-15, 5.9e-15]}, "kT = 5 eV": {"value": 3.1e-14, "with_the_methods'_highest_and_lowest_ionisation_energies": [3.1e-14, 3.2e-14]}, "kT = 10 eV": {"value": 1.5e-13, "with_the_methods'_highest_and_lowest_ionisation_energies": [1.5e-13, 1.5e-13]}}, "on_G₀W₀'s_levels": {"G₀W₀_levels_[binding_eV,kinetic_eV,electrons,make-up]": [[7.6, 40.9, 2, "75% N 2p"], [9.8, 23.8, 2, "57% H 1s, 22% N 2p"], [10.7, 27.0, 2, "32% H 1s, 23% N 2p"], [11.6, 40.0, 2, "65% C 2p"], [12.0, 32.8, 2, "60% C 2p, 34% H 1s"], [12.6, 31.4, 4, "55% C 2p, 36% H 1s"], [12.7, 34.2, 2, "59% C 2p, 28% H 1s"], [13.9, 28.0, 6, "61% C 2p, 34% H 1s"], [14.4, 28.8, 2, "56% C 2p, 36% H 1s"], [14.8, 28.8, 2, "63% C 2p, 23% H 1s"], [15.3, 27.5, 2, "63% C 2p, 25% H 1s"], [15.6, 26.6, 2, "68% C 2p, 24% H 1s"], [16.3, 26.5, 2, "61% C 2p, 20% H 1s"], [18.0, 34.8, 2, "41% C 2p, 27% H 1s"], [19.5, 37.2, 2, "32% C 2s, 29% H 1s"], [22.4, 35.6, 4, "48% C 2s, 33% H 1s"], [22.8, 41.6, 2, "35% C 2s, 23% H 1s"], [24.9, 36.5, 2, "60% C 2s, 21% H 1s"], [27.0, 43.0, 2, "40% C 2s, 31% N 2s"], [279.5, 435.5, 12, "99% C 1s", "DFT's"], [390.4, 601.4, 2, "100% N 1s", "DFT's"]], "BEB_cross_section_Å²": {"8 eV": 0.0942, "10 eV": 0.581, "12 eV": 1.51, "15 eV": 4.13, "20 eV": 9.56, "30 eV": 17.1, "50 eV": 22.8, "70 eV": 23.8, "100 eV": 22.8, "200 eV": 17.7, "500 eV": 10.2, "1000 eV": 6.12}, "its_peak": {"eV": 69, "Å²": 23.8}, "BEB_rate_coefficient_for_Maxwellian_electrons_m³_per_s": {"kT = 2 eV": 9.4e-16, "kT = 3 eV": 6.2e-15, "kT = 5 eV": 3.6e-14, "kT = 10 eV": 1.8e-13}, "agreement": "Its first level, at 7.56 eV, is 4% above ωB97M-V's vertical ionisation energy. Its peak is 11% above that on Hartree–Fock's levels, and its rate at kT = 3 eV is 12% above theirs."}, "in_ωB97M-V": {"dipole_moment_D": 1.23, "mean_polarisability_Å³": 16.9}, "atoms_in_ωB97X-D3(BJ)_Å": "Mg 0.000 0.000 0.000; H 0.795 1.210 0.894; C -2.365 -1.238 -3.016; C -0.940 -1.309 -2.452; C -0.130 -0.093 -2.905; N -0.892 -1.357 -1.002; C -1.544 -2.473 -0.342; C -0.969 -3.839 -0.737; C -1.415 -2.260 1.167; H -2.358 -1.176 -4.117; H -2.888 -0.351 -2.618; H -2.952 -2.127 -2.739; H -0.452 -2.202 -2.896; H 0.916 -0.162 -2.549; H -0.092 0.007 -4.000; H -0.582 0.840 -2.515; H -2.630 -2.491 -0.572; H -1.093 -4.032 -1.814; H 0.109 -3.879 -0.509; H -1.473 -4.657 -0.195; H -1.909 -3.052 1.750; H -0.349 -2.258 1.468; H -1.876 -1.301 1.470", "run_times": ["ωB97X-D3(BJ) relaxations of a neutral species, with its vibrations, and its single points in four functionals and with spin–orbit coupling, and its ions at that structure, its Hartree–Fock orbitals and its dipole in small fields, in PySCF (23 atoms): 996 s on 8 vCPUs (Intel Xeon).", "ωB97X-D3(BJ) single points of a neutral and its cation, with the neutral's Hartree–Fock orbitals and G0W0 levels, in PySCF (23 atoms): 302 s on 8 vCPUs (AMD EPYC)."]}